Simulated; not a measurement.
{"formula": "Cs3DyEr2Se6", "space_group": "C2/m", "property": "effective masses", "method": {"name": "r²SCAN+rVV10 without spin–orbit coupling or phonons, as the bare bands' conductivity masses, averaged over each edge's carriers at 300 K", "program": "Our DFT code and BoltzTraP2 26.3.1", "known_error": "We have no test with 4f electrons in the core, and in our tests against HSE06 with spin–orbit coupling, r²SCAN's mean masses were 8% off for the electrons of 12 semiconductors and 13% off for the holes of nine, which were mostly too light."}, "notes": ["A carrier's mass is the harmonic mean over directions.", "The distance to the next band is the least at one k-point, among the states within 0.1 eV of the edge.", "Real 4f levels, which are left out, can lie within the gap, and then take the place of a band edge.", "Coordinates of k are in the reciprocal axes of the conventional cell.", "The remaining notes are on the crystal's structure and ground state.", "Dy and Er are calculated as trivalent, with their 4f electrons held in the core, so those moments and levels are left out. Their PAW files are pslibrary's, regenerated with an added f projector that was set by agreement with VASP.", "The gap in r²SCAN+rVV10 is usually too narrow, but the 4f levels that are left out, above all Pr's and Tb's, can really lie inside a wide gap, and make the real one narrower still."], "caution": "Some of these results are doubtful; see the notes after them.", "structure": {"cell": {"a": 7.235, "b": 12.535, "c": 8.649, "beta": 106.19}, "sites": [["Cs", "2a", 0, 0, 0], ["Cs", "4g", 0, 0.3339, 0], ["Dy", "2d", 0, 0.5, 0.5], ["Er", "4h", 0, 0.1667, 0.5], ["Se", "4i", 0.2263, 0, 0.6854], ["Se", "8j", 0.2297, 0.3323, 0.6856]], "relaxed_in": "r²SCAN+rVV10", "starting_structure": "a calculated one from the Alexandria database"}, "values": {"electron_mass_mₑ": 0.45, "electron_masses_by_direction_mₑ": {"along b": 0.42, "along a": 0.42, "normal to the ab plane": 0.55}, "electron_density_of_states_mass_mₑ": 1.1, "effective_density_of_conduction_states_at_300_K_per_cm3": 3e+19, "conduction_bottom_at": "zone-boundary point k = (0, 1, 0)", "distance_to_the_next_conduction_band_eV": 0.51, "hole_mass_mₑ": 0.76, "hole_masses_by_direction_mₑ": {"along a": 0.54, "along b": 0.54, "normal to the ab plane": 4.1}, "hole_density_of_states_mass_mₑ": 1.5, "effective_density_of_valence_states_at_300_K_per_cm3": 4.5e+19, "valence_top_at": "Γ", "distance_to_the_next_valence_band_eV": 0.0}, "ground_state": {"method": "r²SCAN+rVV10", "program": "our DFT code", "energy_above_hull_meV_per_atom": 1, "magnetic_order_without_4f_moments": "none"}, "notes_on_the_results": {"notes": ["Two bands meet at the valence top, to within 5 meV.", "A check of the slopes at some points suggests that the interpolation makes the holes about 9% too heavy."]}, "run_times": {"this_property": ["Our DFT code, r²SCAN+rVV10 single point with band energies, 6 runs (12 atoms, 30 k-points): from 13 s (bands at 55 k-points) to 45 s (bands at 320 k-points) on 16 vCPUs (Intel Xeon), summing to 2.6 min.", "BoltzTraP2, band interpolation and Boltzmann transport (12 atoms, 6 bands, 612 irreducible k-points): 34 s on 4 vCPUs (AMD EPYC).", "Together these used 44 vCPU-minutes."]}}